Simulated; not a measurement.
{"what": "Modifying a surface, as before an etch: added Cl, on bare Si₀.₅Ge₀.₅(100), with buckled dimers (p(2×2))", "coverage": "6 Cl atoms in the cell, which is 4.9 per nm², or 3/4 for each (1×1) cell of the unreconstructed face", "series": "The coverage changes, through 2, 4, 6, 8, 10, 12 and 16 in the cell.", "method": "Plane-wave PAW DFT in our DFT code, with a smooth cutoff centred on 570 eV, a Γ-centred 3×3 mesh, a dipole correction, and Gaussian smearing of 0.02 eV, extrapolated to zero. Slabs and gases were relaxed in r²SCAN+rVV10. RPBE, rev-vdW-DF2 and HSE06 are single points on the r²SCAN+rVV10 structures and lattice, and of those only rev-vdW-DF2 has dispersion. The cell keeps the untreated lattice, so a modified layer can be strained. Energies have no zero-point, thermal or spin–orbit terms, and none is a barrier. Each slab's energy had a search for lower electronic states, spin-polarised ones included (a lighter one in HSE06). Each gas is the lowest of a few shapes, in each functional's own lowest spin, which needn't be the measured ground state.", "starting_surface": "Ge₂₈H₁₆Si₂₈, over 122.5 Å². The slab was cut from the bulk crystal, with 7 atomic layers and an H-capped back. The lowest 2 layers and their H are held. The alloy is one random arrangement, with each layer half Ge and every dimer Si–Ge, whereas Ge gathers at a real face.", "search": "Basin hopping with short anneals, on the learned potentials PET-MAD-XS and PET-MAD-S (1.6), which have no spin, tried 4,449 structures, with the added atoms on the surface, in its bonds and beneath it. The surface's own atoms could move, but none was added or lost. A structure didn't count if a molecule had come off, if two like added atoms had bonded, if one lay among the held atoms, or if it stood over 6 Å above the starting top. Nor did a plain overlayer beneath which Si and Ge had changed places, though in r²SCAN+rVV10 two such exchanges together lowered the bare face's mean reaction energies with H, F, Cl and Br by 1 to 14% (0.06 to 0.77 eV a cell). DFT calculated 16 of them and relaxed 11, with PET-MAD-S choosing the optimiser's steps. The lowest in this cell needn't be the real surface's form, nor one that it can reach.", "known_errors": "This kind's check against measurements passed for structures, and missed for energies and levels. In r²SCAN+rVV10, 25 bond lengths of adatoms on metals, Si and Ge were off by a mean 1.3% (0.03 Å), and the commonest site was right in all 30 layers, though for I on Ni(100) the lowest structure was a rebuilt one, and not the measured overlayer. It overbound H, O, Cl and I on metals by a mean 12% of the bond to the free atom (0.41 eV in 14 cases, against a mark of 8%), and by 28% in the four with a halogen. On those 14, rev-vdW-DF2 erred by 12% and RPBE by 5%. They take the lowest calculated coverage, which can be below the measured one. In r²SCAN+rVV10, eight changes of a work function, ionisation energy or electron affinity were off by a mean 38% (0.51 eV, against a mark of 25%), and 11 of 12 measured signs were right. The largest error was 87% (2.6 eV), for O on diamond, where the search found a rebuilt layer that the real surface needn't have. No binding energy was checked on a semiconductor. Against nine measured enthalpies of reactions among main-group gases, the bare electronic energies were off by a mean 2% (0.16 eV) in r²SCAN+rVV10, 8% in RPBE, 5% in rev-vdW-DF2 and 2% in HSE06. Against four of tungsten's fluorides, which also lack spin–orbit coupling, r²SCAN+rVV10 overbound by a mean 7% (0.9 eV). Removal energies haven't been checked against measurements, and aren't etch rates. They can jump by several eV between coverages, with how well the hole heals. Of about 1,600 whose remaining atoms another calculation also reached, a fifth were over 10% lower with the rest in its lowest known form. RPBE's removal energies can be far below the others'. In one test each on Si, TiN and HfO₂, relaxing the slabs in RPBE at its own volume raised them by 1, 5 and 19% (up to 0.65 eV), which closed under a fifth of that difference. A second search, twice as hard and from another seed, ended over 0.05 eV a cell above or below the first in 3 of 78 plain overlayers, and in 33 of 76 rebuilt layers. Those 33 differed by a median 3% of the mean reaction energy (0.04 eV), and four by over 10%. On the same structures and one k-point, VASP differed from our DFT code by a mean 0.7% in both 173 reaction energies (0.01 eV) and 100 removal energies (0.03 eV).", "lowest_structure_in_r²SCAN+rVV10": "The added atoms lie on the surface, and break none of its back bonds.", "reaction_energies_eV (negative is downhill)": [{"reaction": "1/2 Cl₂(g) → Cl(surface)", "mean_from_the_starting_surface": {"r²SCAN+rVV10": -2.54, "RPBE": -2.05, "rev-vdW-DF2": -2.28, "HSE06": -2.36}, "methods_on_its_sign": "they agree", "mean_from_4_to_6_in_the_cell": {"r²SCAN+rVV10": -2.4, "RPBE": -1.84, "rev-vdW-DF2": -2.09, "HSE06": -2.19}}, {"reaction": "Cl(g) → Cl(surface)", "mean_from_the_starting_surface": {"r²SCAN+rVV10": -3.85, "RPBE": -3.35, "rev-vdW-DF2": -3.7, "HSE06": -3.66}, "methods_on_its_sign": "they agree"}, {"reaction": "HCl(g) → Cl(surface) + 1/2 H₂(g)", "mean_from_the_starting_surface": {"r²SCAN+rVV10": -1.58, "RPBE": -1.15, "rev-vdW-DF2": -1.42, "HSE06": -1.38}, "methods_on_its_sign": "they agree"}], "taking_off_an_atom": {"about": "The energy to take one atom of the surface into the gas, alone or with ligands from within 5 Å. PET-MAD-S ranked up to 12 unlike atoms that have enough within that reach, mostly with only their own and the nearest others, and DFT relaxed what the easiest of those left behind. That had no further search, so each value is an upper bound on its reaction's energy in this cell. A lone atom was taken from a modified site. Bonds and moves are net changes, since a like atom can drop into the hole. Only these products were tried.", "from_this_surface": [{"leaves_as": "SiCl(g)", "its_unpaired_electrons_in_r²SCAN+rVV10": 1, "energy_eV": {"r²SCAN+rVV10": 4.95, "RPBE": 3.69, "rev-vdW-DF2": 4.31, "HSE06": 4.63}, "methods_on_the_sign": "they agree", "bonds_cut": {"Ge–Si": 3}, "its_ligands": "It had 1 of its 1 ligand already.", "atoms_tried": 8, "largest_move_of_the_rest_Å": 0.58, "doubts": ["Some of these results are doubtful; see the notes after them."], "notes_on_the_results": {"doubts": ["It has little or no gap in r²SCAN+rVV10, and the mesh was chosen for a slab with one.", "In HSE06 the program warned of: unconfirmed state."]}}, {"leaves_as": "GeCl(g)", "its_unpaired_electrons_in_r²SCAN+rVV10": 1, "energy_eV": {"r²SCAN+rVV10": 4.75, "RPBE": 3.42, "rev-vdW-DF2": 4.12, "HSE06": 4.34}, "methods_on_the_sign": "they agree", "bonds_cut": {"Ge–Ge": 3, "Ge–Si": 1, "Si–Cl": 1}, "net_bonds_gained_by_the_rest": {"Ge–Si": 1}, "its_ligands": "It had none of its 1 ligand, and took 1 from other atoms.", "atoms_tried": 8, "largest_move_of_the_rest_Å": 2.32, "doubts": ["Some of these results are doubtful; see the notes after them."], "notes_on_the_results": {"doubts": ["In HSE06 the program warned of: unconfirmed state."]}}, {"leaves_as": "GeCl₄(g)", "its_unpaired_electrons_in_r²SCAN+rVV10": 0, "energy_eV": {"r²SCAN+rVV10": 6.87, "RPBE": 5.1, "rev-vdW-DF2": 6.1, "HSE06": 6.41}, "methods_on_the_sign": "they agree", "bonds_cut": {"Ge–Si": 2, "Ge–Ge": 1, "Si–Cl": 3}, "its_ligands": "It had 1 of its 4 ligands, and took 3 from other atoms.", "atoms_tried": 3, "largest_move_of_the_rest_Å": 0.92}], "from_the_starting_surface": [{"leaves_as": "Si(g)", "its_unpaired_electrons_in_r²SCAN+rVV10": 2, "energy_eV": {"r²SCAN+rVV10": 5.72, "RPBE": 4.77, "rev-vdW-DF2": 5.21, "HSE06": 5.53}, "methods_on_the_sign": "they agree", "bonds_cut": {"Ge–Si": 3}, "atoms_tried": 8, "largest_move_of_the_rest_Å": 0.72}, {"leaves_as": "Ge(g)", "its_unpaired_electrons_in_r²SCAN+rVV10": 2, "energy_eV": {"r²SCAN+rVV10": 5.24, "RPBE": 4.19, "rev-vdW-DF2": 4.74, "HSE06": 4.98}, "methods_on_the_sign": "they agree", "bonds_cut": {"Ge–Ge": 3, "Ge–Si": 1}, "net_bonds_gained_by_the_rest": {"Ge–Si": 1}, "atoms_tried": 8, "largest_move_of_the_rest_Å": 2.6}]}, "the_modified_layer": {"about": "All in r²SCAN+rVV10, as means over each group. For the surface's own atoms, two numbers are the values before and after the modification. Bonds are judged by distance. A back bond joins two of the starting surface's atoms, other than H and terminal groups, and counts as broken once it's 25% longer or another atom has gone into it. ICOHP (more negative for a stronger covalent bond, and not a bond energy) and the bond order ICOBI come from our DFT code's own, still provisional projection, and compare only between bonds of the same elements. Bader's charges are left out where their basins are in doubt. Löwdin's depend on the projection, and show only trends.", "added_atoms": [{"atoms": "4 Cl, bonded to 1 Si", "height_over_those_Å": 1.91, "Bader_charge_e": -0.76, "Löwdin_charge_e": -0.19, "Cl–Si": {"length_Å": 2.061, "ICOHP_eV": -7.22, "ICOBI": 0.91}}, {"atoms": "2 Cl, bonded to 1 Ge", "height_over_those_Å": 2.05, "Bader_charge_e": -0.53, "Löwdin_charge_e": -0.23, "Cl–Ge": {"length_Å": 2.166, "ICOHP_eV": -6.34, "ICOBI": 0.89}}], "lowest_and_highest_added_atom_over_the_starting_top_Å": [1.43, 1.63], "mean_distance_to_the_nearest_like_added_atom_Å": {"Cl": 3.88}, "the_surface's_atoms": [{"atoms": "2 Ge, bonded to 1 Cl of the added atoms", "rise_Å": -0.41, "Bader_charge_e": [0.03, 0.35], "change_of_Löwdin_charge_e": 0.4, "back_bonds_an_atom": {"before": 3.0, "kept": 3.0}, "kept_back_bonds": {"to": "Ge, Si", "length_Å": [2.488, 2.442], "ICOHP_eV": [-4.74, -5.06], "ICOBI": [0.895, 0.85]}}, {"atoms": "4 Si, bonded to 1 Cl of the added atoms", "rise_Å": 0.46, "Bader_charge_e": [0.03, 0.86], "change_of_Löwdin_charge_e": 0.16, "back_bonds_an_atom": {"before": 3.0, "kept": 3.0}, "kept_back_bonds": {"to": "Ge, Si", "length_Å": [2.382, 2.412], "ICOHP_eV": [-5.56, -5.17], "ICOBI": [0.984, 0.857]}}], "broken_back_bonds_in_the_cell": 0}, "levels_eV": {"about": "The edges are the highest filled and lowest empty levels on the mesh, from the vacuum over the top face. The whole slab's are often states of its untreated back, so the upper half's take only levels with a third or more of their weight above about the starting slab's middle, and can jump by 1 eV or more as a level crosses that share. They are a thin slab's, which may be surface states, and aren't the bulk's ionisation energy or electron affinity.", "edges": {"r²SCAN+rVV10": {"before": {"whole_slab": [-5.28, -4.82], "upper_half": [-5.28, -4.82]}, "after": {"whole_slab": [-6.06, -5.44], "upper_half": [-6.06, -5.44]}}, "HSE06": {"before": {"whole_slab": [-5.42, -4.61], "upper_half": [-5.42, -4.61]}, "after": {"whole_slab": [-6.28, -5.29], "upper_half": [-6.28, -5.29]}}}, "rise_of_the_vacuum_level_over_the_held_atoms'_potential": {"r²SCAN+rVV10": 0.84, "RPBE": 0.88, "rev-vdW-DF2": 0.89, "HSE06": 0.94}}, "other_structures": {"others_that_r²SCAN+rVV10_relaxed_to_within_0.01_to_0.2_eV_a_cell": 4, "some_with_other_sites_or_bonds (which needn't be the next lowest)": [{"r²SCAN+rVV10_energy_above_this_one_eV_a_cell": 0.14, "added_atoms": "3 Cl bonded to 1 Ge; 3 Cl bonded to 1 Si. Broken bonds of the surface's own: 0."}, {"r²SCAN+rVV10_energy_above_this_one_eV_a_cell": 0.58, "added_atoms": "4 Cl bonded to 1 Si; 2 Cl bonded to 1 Ge. Broken bonds of the surface's own: 2. New ones: 2."}]}, "structure": {"about": "Relaxed in r²SCAN+rVV10, in Cartesian Å, and without its 48 deepest atoms.", "cell": [[11.067, 0.0, 0.0], [0.0, 11.067, 0.0], [0.0, 0.0, 29.0]], "added": ["Cl 2.74 2.66 13.17", "Cl 2.75 8.43 13.14", "Cl 5.72 5.50 13.06", "Cl 5.55 11.02 13.02", "Cl 11.01 5.40 13.01", "Cl 11.01 0.08 12.97"], "others": ["Ge 8.63 7.94 11.57", "Si 10.40 6.20 11.19", "Ge 3.24 2.19 11.12", "Si 4.98 0.45 11.11", "Ge 2.22 8.89 11.08", "Si 6.01 5.19 11.05", "Si 0.41 10.59 11.04", "Ge 7.70 3.42 10.73", "Si 9.69 9.49 9.97", "Ge 4.18 4.13 9.95", "Ge 1.23 6.96 9.95", "Si 7.07 6.97 9.91", "Ge 6.84 1.34 9.89", "Si 4.09 9.76 9.84", "Ge 9.74 4.30 9.84", "Si 1.41 1.29 9.83", "Si 5.56 8.30 8.65", "Ge 8.39 11.00 8.62", "Ge 2.69 5.52 8.60", "Si 0.05 2.76 8.55", "Si 8.23 5.58 8.39", "Ge 11.03 8.34 8.39", "Si 2.76 11.06 8.38", "Ge 5.52 2.82 8.37"]}, "run_times": ["r²SCAN+rVV10 relaxation of the starting surface in our DFT code, with other functionals' single points (72 atoms): 2,432 s on 16 vCPUs (Intel Xeon).", "r²SCAN+rVV10 relaxations of a gas in our DFT code, with other functionals' single points, 9 runs (1 to 5 atoms): 29 to 471 s each on 8 vCPUs (AMD EPYC).", "relaxations with the treatment undone, on the learned potential PET-MAD-S (1.6): 19 s on 16 vCPUs (Intel Xeon 6975P-C).", "r²SCAN+rVV10 relaxations of the surfaces that products leave behind, in our DFT code, with other functionals' single points, 3 runs (71 to 76 atoms): 4,326 to 22,751 s each on 16 vCPUs (AMD EPYC, AMD EPYC 9755).", "HSE06 single points in our DFT code, from r²SCAN+rVV10's states (71 atoms): 4,249 s on 32 vCPUs (AMD EPYC 9755).", "basin hopping on the learned potentials PET-MAD-XS and PET-MAD-S (1.6), 2 runs (78 atoms): 866 to 902 s each on 16 vCPUs (AMD EPYC).", "r²SCAN+rVV10 relaxations of a coverage's candidates in our DFT code, with other functionals' single points (78 atoms): 5,271 s on 16 vCPUs (Intel Xeon).", "HSE06 single points in our DFT code, from r²SCAN+rVV10's states, 2 runs (73 to 76 atoms): 63 to 183 s each on one H100."]}